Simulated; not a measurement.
{"formula": "LiCl·H2O", "space_group": "Cmcm", "property": "point defect", "of": {"defect": "F on O's site"}, "method": {"name": "r²SCAN supercell at one k-point, searched from several starting structures in PBEsol, corrected for its size, and set against HSE06's band edges", "program": "VASP 6.6.1, with our DFT code for the band edges and the permittivity, and pydefect 0.10.1 for the correction"}, "notes": ["Charges from +1 to −1 were calculated, in a supercell of 80 atoms whose images lie 10.7 Å apart. There, at one mean-value k-point, away from Γ, VASP relaxed eleven defect structures with PBEsol, and then, with r²SCAN, the best at each charge that the defect held. A relaxation stops, often at its first step in the second functional, once it is predicted to gain under 4 meV more in the first or 8 meV in the second, and that gain is counted. One that runs out of steps may have up to 50 meV left. The size correction (after Kumagai and Oba) uses a static permittivity of 8.6 to 9.5 by axis.", "The remaining notes are on the crystal's structure and ground state.", "The gap in r²SCAN is typically 20 to 30% too narrow, by our tests."], "caution": "Some of these results are doubtful; see the notes after them.", "values": {"host_band_gap_eV": 6.94, "stable_charges": [1, -1], "transition_levels": [{"charges": "+1/-1", "above_valence_band_eV": 3.24, "below_conduction_band_eV": 3.7}], "formation_energy_with_fermi_level_at_valence_band_top_eV": {"+1": -0.59, "-1": 5.9}, "formation_energy_with_fermi_level_in_mid_gap_eV": 2.43, "growth_for_these_energies": {"favours_the_defect": "most", "chemical_potentials_from_elements_at_0_K_eV": {"F": -3.35, "O": -1.76}, "in_equilibrium_with": ["Cl₂ gas at 1000 K and 1 bar", "H₂ gas at 1000 K and 1 bar", "solid LiF from the Materials Project"]}}, "structure": {"cell": {"a": 7.592, "b": 7.681, "c": 7.591}, "sites": [["Li", "4a", 0, 0, 0], ["Li", "4c", 0, 0.3197, 0.25], ["O", "8f", 0, 0.2652, 0.507], ["H", "16h", 0.1004, 0.3147, 0.5705], ["Cl", "8g", 0.2389, 0.0248, 0.25]], "relaxed_in": "r²SCAN", "starting_structure": "a measured one from the Crystallography Open Database"}, "ground_state": {"method": "r²SCAN", "program": "our DFT code", "energy_above_hull_meV_per_atom": 0, "magnetic_order": "none"}, "notes_on_the_results": {"notes": ["Aligned by the mean electrostatic potential, HSE06's valence-band top lies 0.59 eV below r²SCAN's, and its conduction-band bottom 0.20 eV above r²SCAN's, whose gap is 6.15 eV with the supercell's settings. Unless it is said below, a deep level stays put while those edges move, so its depth changes by that edge's shift.", "The level (+1/−1) takes more than one electron at once (negative U), and there the charge 0 lies 1.47 eV higher.", "At a charge of +1, it has 2 H at 1.22 to 1.36 Å, where O had 2 H at 0.98 Å. At a charge of −1, it has 1 H at 1.51 Å and 2 Li at 1.81 Å, where O had 2 H at 0.98 Å and 1 Li at 2.00 Å (of which 2 H are now 1.92 to 2.52 Å away), and lies 1.2 Å off the site, and 3 H atoms have moved 0.7 to 0.9 Å off their sites.", "At a charge of −1 at least one starting structure didn't settle, or rearranged the whole cell, and is left out.", "With the Fermi level at the valence-band top, the formation energy is 4.13 eV at a charge of 0. By these runs that charge is never stable.", "Cl₂, F₂, H₂ and O₂ are taken as no richer than at 1000 K and 1 bar, and all else is at 0 K. With the Fermi level less than 0.59 eV above the valence-band top, or less than 1.04 eV below the conduction-band bottom, its energy is below zero, so it would form until it had pushed the Fermi level back. The supercell's shape and volume were held, and the strain around this F reaches its images, so the formation energies may be too high or too low.", "Only the nearest neighbours are listed, so longer bonds may be left out. HSE06 often makes so wide a gap too narrow, by a few tenths of an eV or, in the widest, by over 2 eV, so levels may lie further from one edge or both than is given, and one just inside the true gap may be missed. The edges' error also passes into the formation energies of charged states, and of those with a shallow or localised carrier."], "on_the_method": {"known_error": "Twenty donors' levels were 0.15 eV from measured ones on average, but the seven deeper than 0.1 eV were 0.4 off and the worst 1.4; formation energies were 0.5 eV off for Schottky and Frenkel pairs, nearly all in halides, and a like calculation of neutral oxygen vacancies was 0.8 eV off."}}, "run_times": {"this_property": ["Our DFT code, r²SCAN single point (20 atoms, 36 k-points): 7 s on 4 vCPUs (AMD EPYC).", "Our DFT code, HSE06 single point with band energies (20 atoms, 32 k-points, bands at 1 k-point): 22 s on 16 vCPUs (AMD EPYC).", "Our DFT code, r²SCAN single point with band energies (20 atoms, 108 k-points, bands at 4 k-points): 10 s on 4 vCPUs (AMD EPYC).", "Our DFT code, r²SCAN DFPT Γ-point phonons, permittivity and Born charges with their ground state (20 atoms, 36 k-points, further k-points of its own for the field's response): 22 s on 16 vCPUs (AMD EPYC).", "pydefect, finite-size charge corrections, 10 runs: 2 s each on 4 vCPUs, summing to 20 s.", "Its runs, timed or not, include those on the perfect crystal, and any on an element, but not those behind its hull of competing phases."]}}